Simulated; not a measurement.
{"formula": "Cs2Er2HfTe6", "space_group": "C2/m", "property": "relaxed structure and formation energy", "method": {"name": "r²SCAN+rVV10", "program": "our DFT code"}, "notes": ["A learned potential took the relaxation's first steps, and DFT finished it. No distortion of lower symmetry was looked for, except any that an order of spins or orbitals brings, so the crystal may be unstable against one.", "The values with spin–orbit coupling rest on a further run, with no atom moved. All the others leave it out. In our tests on six compounds, our DFT code and VASP differed by 0.01 eV per atom on average in the coupling's effect on the formation energy.", "The hull is built from a list of measured and predicted phases of these elements, in the same method. Most of those were relaxed by a learned potential and then loosely by DFT, which in a few left the potential's cell as it was.", "A label such as Te1 counts that element's sites, in the structure's order.", "The formation energy is relative to bcc Cs, hcp Er (taken without spin, though weak 5d moments would lower that metal by about 20 meV per atom in r²SCAN with 4f frozen), hcp Hf and trigonal Te.", "Our list of phases has no other structure of this formula, so none was compared.", "Er is calculated as trivalent, with its 4f electrons held in the core, so their moment and levels are left out. Its PAW file is pslibrary's, regenerated with an added f projector that was set by agreement with VASP.", "Holding 4f in the core leaves false steps in formation energy from one lanthanide to the next. The energy above the hull mostly cancels these steps. A frozen 4f shell overstates the lanthanides' contraction. In our r²SCAN tests against measured cells, insulators' volumes were typically 2% too large with Pr or Nd and 1 to 2% too small with Dy to Tm, against 0.5% too large with Y, La or Lu.", "Without spin–orbit coupling, a narrow gap in r²SCAN+rVV10 of a compound of Sb, Te, Hg or Tl can be too wide as well as too narrow.", "With spin–orbit coupling a gap in r²SCAN+rVV10 is usually too narrow, so it needn't be nearer the real one than the gap without.", "Its values with spin–orbit coupling are our DFT code's without it, plus the changes that VASP finds in r²SCAN, since our DFT code can't add it with our PAW files that hold 4f electrons in the core."], "values": {"formation_energy_eV_per_atom": -1.453, "energy_above_hull_meV_per_atom": 8, "band_gap_eV": 1.08, "gap_is_direct": false, "least_direct_gap_eV": 1.58, "density_g_per_cm3": 5.94, "volume_Å3_per_atom": 39.28, "magnetic_order_without_4f_moments": "none", "formation_energy_with_spin_orbit_eV_per_atom": -1.439, "band_gap_with_spin_orbit_eV": 0.76, "least_direct_gap_with_spin_orbit_eV": 1.21, "dimensions_of_bonding": 3, "is_polar": false, "nearest_neighbours_Å": {"Hf–Te": 2.91, "Er–Te": 3.04, "Cs–Te": 3.75}, "neighbours": {"Cs": "6 Te (2 at 3.75 and 4 at 3.78 Å)", "Er": "6 Te (4 at 3.04 and 2 at 3.05 Å) [ErTe₆ octahedron, angles 85 to 93°]", "Hf": "6 Te (4 at 2.91 and 2 at 2.92 Å) [HfTe₆ octahedron]", "Te1": "1 Hf at 2.92 Å, 2 Er at 3.04 Å and 2 Cs at 3.75 Å", "Te2": "1 Hf at 2.91 Å, 2 Er at 3.04 and 3.05 Å and 2 Cs at 3.78 Å"}, "lowest_mixture_of_other_formulas": [{"formula": "CsErTe2", "space_group": "R-3m", "share_of_atoms": 0.727, "formation_energy_eV_per_atom": -1.641, "structure_is_by_analogy": true}, {"formula": "HfTe2", "space_group": "P-3m1", "share_of_atoms": 0.273, "formation_energy_eV_per_atom": -0.981, "structure_is_from": "the Materials Project"}], "energy_above_that_mixture_meV_per_atom": 8}, "structure": {"cell": {"a": 7.432, "b": 12.858, "c": 9.41, "beta": 106.06}, "sites": [["Cs", "4g", 0, 0.1709, 0], ["Er", "4h", 0, 0.332, 0.5], ["Hf", "2c", 0, 0, 0.5], ["Te", "4i", 0.2566, 0, 0.3142], ["Te", "8j", 0.2272, 0.1581, 0.6879]], "relaxed_in": "r²SCAN+rVV10", "before_relaxation": {"source": "a calculated one from the Alexandria database", "space_group": "C2/m", "cell": {"a": 7.519, "b": 12.986, "c": 9.534, "beta": 106.01}, "sites": [["Cs", "4g", 0, 0.1703, 0], ["Er", "4h", 0, 0.3319, 0.5], ["Hf", "2c", 0, 0, 0.5], ["Te", "4i", 0.2558, 0, 0.3162], ["Te", "8j", 0.2259, 0.1579, 0.686]]}}, "notes_on_the_results": {"notes": ["Through its 6 Te, Er shares edges with 3 Er and 3 Hf. Through its 6 Te, Hf shares edges with 6 Er. That count leaves out Cs.", "The relaxed crystal is itself among the listed phases, one from Alexandria.", "No moments survive from a start with parallel spins.", "The band gap is indirect, from Γ to the zone-boundary point k = (0, 1, 0). The least direct gap lies at Γ. Here k is in the reciprocal axes of the conventional cell.", "In VASP's r²SCAN, the gap with spin–orbit coupling is 0.78 eV, against 1.10 eV without it. Its band edges weren't searched for again with spin–orbit coupling, so its gap with that may be too wide."], "on_the_method": {"known_error": "On compounds with a large volume per atom in our tests, it missed measured formation enthalpies by 0.06 eV per atom and volumes by 1.7% on average. Its competing phases and elements may have used any of our builds. Put on one zero, their energies agreed within 0.13 meV per atom in nine of ten, but about one magnetic run in fifty ended in another state."}}, "run_times": {"relaxation_and_ground_state": ["The learned potential PET-OMat, first guess at the structure, which DFT may not use (11 atoms): 6 s on 4 vCPUs (AMD EPYC).", "Our DFT code, r²SCAN+rVV10 single point (11 atoms, 3×3×3 k-mesh, spin-polarised): 27 s on 4 vCPUs (Intel Xeon).", "Our DFT code, r²SCAN+rVV10 relaxation, 2 runs (11 atoms): 18 s (3×3×3 k-mesh, 6 steps) and 18 s (100 k-points, 2 steps) on 16 vCPUs (Intel Xeon).", "Our DFT code, r²SCAN+rVV10 single point with band energies, 2 runs (11 atoms, 3×3×3 k-mesh): 10 s (bands at 35 k-points) and 18 s (bands at 77 k-points) on 16 vCPUs (Intel Xeon).", "Our DFT code, r²SCAN+rVV10 single point with band energies (11 atoms, 3×3×3 k-mesh, bands at 15 k-points): 29 s on 4 vCPUs (Intel Xeon)."]}}